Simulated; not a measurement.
{"formula": "LaCuGe", "space_group": "P6_3/mmc", "property": "optical response and colour of a metal", "method": {"name": "r²SCAN", "program": "dft", "known_error": "In our tests on 21 metals, its reflectance near 633 nm missed the measured one by 4 percentage points in the median, but by 19 to 28 in copper, TiN and AuAl₂, and in an earlier test by 38 in VN."}, "notes": ["The spectrum is that of independent particles, without local fields or spin–orbit coupling. The free electrons' damping isn't calculated, but taken as 0.1 eV. The transitions between bands are smeared by 0.1 eV, and their lifetimes, which would smooth peaks and dips, are left out.", "A reflectance is a flat surface's at normal incidence, and the colour is that of its mirror reflection in daylight. They and ε are means over polarisations. The film is free-standing and has that mean ε, and the sunlight is AM1.5G. The sphere is far smaller than the wavelength, and a value for a range is a mean over photon energy. The dip is the lowest clear local minimum from 390 to 750 nm, and its place is only rough.", "r²SCAN puts the filled d bands of Cu too high, so any transitions from them begin too low, in a true metal by some tenths of an eV. r²SCAN misplaces the f levels of La, so the transitions from or to them are unreliable.", "The lowest plasmon is taken as the first energy at which ε₁ rises through zero with an ε₂ under 2, or under 5 if that zero is sharp. The strongest peak of energy loss can lie far higher. Over 8 eV ε₁ often grazes zero, so the plasmon can be many eV wide, and another zero could have counted. Its energy hasn't been tested against measurement."], "caution": "The crystal's structure or ground state is in some doubt; see the notes after the results.", "structure": {"cell": {"a": 4.309, "c": 8.222}, "sites": [["La", "2a", 0, 0, 0], ["Cu", "2c", "1/3", "2/3", 0.25], ["Ge", "2d", "1/3", "2/3", 0.75]], "relaxed_in": "r²SCAN", "starting_structure": "a calculated one from the Alexandria database"}, "values": {"unscreened_plasma_energy_of_free_electrons_eV": 1.9, "least_unscreened_plasma_energy_over_polarisations_eV": 1.01, "polarisation_of_plasmon_and_onset": "across c", "lowest_plasmon_eV": 13.6, "interband_onset_eV": null, "reflectance_percent": {"450 nm": 40, "550 nm": 41, "633 nm": 45, "650 nm": 46}, "permittivity_at_633_nm": {"ε1": 2.9, "ε2": 14}, "dip_in_reflectance": {"wavelength_nm": 520, "reflectance_percent": 38}, "interband_ε2": {"0.5 eV": 6.1, "0.75 eV": 14, "1 eV": 28, "1.25 eV": 34, "1.5 eV": 23, "2 eV": 14, "3 eV": 13, "5 eV": 10}, "colour_CIELAB": {"L*": 71, "a*": 5, "b*": 2, "C*": 5}, "sunlight_absorbed_by_an_opaque_piece_percent": 51, "daylight_through_a_10_nm_film_percent": 35, "width_of_hyperbolic_range_eV": 0.0, "absorption_of_a_small_sphere_in_water_um2_per_um3": {"400 to 700 nm": 15, "700 to 1350 nm": 5.0}, "mean_interband_ε2_from_800_to_2500_nm": 23}, "ground_state": {"method": "r²SCAN", "program": "dft", "energy_above_hull_meV_per_atom": 0, "magnetic_order": "none"}, "notes_on_the_results": {"notes": ["The free electrons' plasma energy is 1.90 eV (2.2 across c and 1.0 along c). The plasmon is given for light polarised across c, where the crystal conducts best. That polarisation's ε₁ first rises through zero at 0.42 eV, but with an ε₂ of 12 that is too damped to count as a plasmon. The lowest zero that is sharp, or has little loss, is the plasmon at 13.60 eV.", "Up to 8 eV, the mean ε₂ of the transitions between bands has a local peak of 38 at 1.2 eV. For light polarised across c, the ε₂ of the transitions between bands is already over 1 at 0.3 eV, the lowest energy that is looked at, so no onset is given. A clear window, in which it stays under 1 just above the plasmon, is looked for only where the plasmon lies under 5 eV.", "At 633 nm, depending on the polarisation, it reflects 44% across c and 47% along c, a contrast of 3 points.", "The absorption of a small sphere of it in water has no strong, clear peak between 0.5 and 5 eV, but rises to 46 μm² per μm³ by 5 eV. The sphere's plasmon needs ε₁ near −3.5 and a small ε₂.", "From 3.94 eV to 4.31 eV, ε₁ is negative for one polarisation and positive for another, and that is the widest of several such stretches. But to count as hyperbolic it has to be larger in size than ε₂ in both, and no such range is 0.05 eV wide. Within that stretch it comes nearest at 4.12 eV, where ε is −1.1 + 9.3i across c and 3.0 + 9.6i along c.", "The remaining notes are on the crystal's structure and ground state.", "Learned potentials relaxed some other structures of this formula and put them higher, and DFT didn't calculate them, so one may still be lower."]}, "run_times": {"this_property": ["r²SCAN single point with independent-particle optics (6 atoms, 600 k-points, 62 empty bands): 21 min on 4 vCPUs (AMD EPYC)."]}}